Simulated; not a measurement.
{"formula": "SiC", "space_group": "P3m1", "property": "lattice thermal conductivity", "of": {"temperature_K": 600}, "method": {"name": "the phonons' Boltzmann equation with three-phonon, four-phonon and isotope scattering, and wave-like tunnelling between branches, on forces from r²SCAN", "program": "Our DFT code, phono3py 4.13 and FourPhonon 1.3, with our own scripts for the force constants", "known_error": "In our test of r²SCAN near 300 K on 44 crystals that are bonded in three dimensions, it lay typically 13% above single crystals' measured values and 50% above polycrystals', and one in ten was off by a factor of 2."}, "notes": ["The conductivity is a mean over directions, for the perfect lattice as it is at 0 K, whether or not that survives to this temperature.", "The force constants were fitted to the forces in 70 randomly displaced supercells, with Born charges found by perturbation theory in our DFT code with r²SCAN.", "The strongest bonds set the cubic forces' share, which says little of a loosely held atom.", "The carriers' medians are weighted by the heat that each mode carries, and that of the free path needn't be the product of the other two. These medians follow whichever modes still carry the heat, so more scattering can raise them.", "Branches are counted from the lowest at each wavevector.", "The phonons' mesh has 363 wavevectors, and a listed mode's share of the heat is that of all its equivalent wavevectors together. The modes nearest Γ also stand for the longer waves that the mesh misses, so their shares, and those of the lowest frequencies, depend on the mesh.", "Tunnelling between branches is in the conductivity, and is left out of the shares of the heat and of the medians.", "The grains' walls are taken to scatter every phonon. The values by axis within one grain have the bulk crystal's tunnelling.", "An element's sites are numbered in the order in which the structure lists them.", "Wavevectors q are in the reciprocal axes of the conventional cell.", "The remaining notes are on the crystal's structure and ground state.", "The gap in r²SCAN is typically 20 to 30% too narrow, by our tests."], "caution": "The crystal's structure or ground state is in some doubt; see the notes after the results.", "structure": {"cell": {"a": 3.078, "c": 25.182}, "sites": [["Si", "1a", 0, 0, 0], ["Si", "1a", 0, 0, 0.2001], ["Si", "1a", 0, 0, 0.4001], ["Si", "1a", 0, 0, 0.6002], ["Si", "1b", "1/3", "2/3", 0.1001], ["Si", "1b", "1/3", "2/3", 0.5002], ["Si", "1b", "1/3", "2/3", 0.8001], ["Si", "1c", "2/3", "1/3", 0.3001], ["Si", "1c", "2/3", "1/3", 0.7], ["Si", "1c", "2/3", "1/3", 0.9001], ["C", "1a", 0, 0, 0.075], ["C", "1a", 0, 0, 0.275], ["C", "1a", 0, 0, 0.4751], ["C", "1a", 0, 0, 0.6752], ["C", "1b", "1/3", "2/3", 0.1753], ["C", "1b", "1/3", "2/3", 0.5754], ["C", "1b", "1/3", "2/3", 0.8753], ["C", "1c", "2/3", "1/3", 0.3753], ["C", "1c", "2/3", "1/3", 0.775], ["C", "1c", "2/3", "1/3", 0.9751]], "relaxed_in": "r²SCAN", "starting_structure": "a measured one from the Crystallography Open Database"}, "values": {"conductivity_W_per_m_K": 130, "conductivity_by_axis_W_per_m_K": {"a": 140, "b": 140, "c": 97}, "isotopically_pure_conductivity_W_per_m_K": 130, "conductivity_in_100_nm_grains_W_per_m_K": 58, "conductivity_by_axis_within_one_100_nm_grain_W_per_m_K": {"a": 67, "b": 67, "c": 40}, "frequency_below_which_heat_is_carried_in_100_nm_grains_cm-1": {"50%": 292, "90%": 479}, "percent_of_heat_by_the_lowest_three_branches_in_100_nm_grains": 20, "lattice_thermal_diffusivity_mm2_per_s": 38, "isochoric_heat_capacity_MJ_per_m3_K": 3.33, "heat_carriers": {"median_free_path_nm": 110, "median_speed_km_per_s": 6.6, "median_lifetime_ps": 17, "percent_of_heat_capacity_that_carries_half_the_heat": 2.0}, "frequency_below_which_heat_is_carried_cm-1": {"50%": 206, "90%": 397}, "percent_of_heat_by_frequency_cm-1": {"0 to 50": 4, "50 to 100": 12, "100 to 150": 13, "150 to 200": 21, "200 to 250": 10, "250 to 300": 15, "300 to 350": 10, "350 to 400": 6, "400 to 450": 4, "450 to 500": 2, "over 500": 4}, "percent_of_heat_by_branch": {"1": 12, "2": 11, "3": 7, "4": 7, "5": 12, "6": 8, "7 to 60": 42}, "modes_that_carry_the_most_heat": [{"branch": 5, "at": "q = (1/11, 0, 0)", "equivalent_wavevectors": 6, "frequency_cm-1": 144, "speed_km_per_s": 12, "lifetime_ps": 51, "percent_of_heat": 4.4}, {"branch": 5, "at": "q = (1/11, 0, 1/3)", "equivalent_wavevectors": 6, "frequency_cm-1": 151, "speed_km_per_s": 12, "lifetime_ps": 46, "percent_of_heat": 3.6}, {"branch": 6, "at": "q = (0, 1/11, 1/3)", "equivalent_wavevectors": 6, "frequency_cm-1": 151, "speed_km_per_s": 12, "lifetime_ps": 46, "percent_of_heat": 3.6}, {"branch": 1, "at": "q = (1/11, 0, 0)", "equivalent_wavevectors": 6, "frequency_cm-1": 83, "speed_km_per_s": 7.2, "lifetime_ps": 59, "percent_of_heat": 1.9}, {"branch": 1, "at": "q = (0, 0, 1/3)", "equivalent_wavevectors": 2, "frequency_cm-1": 32, "speed_km_per_s": 7.2, "lifetime_ps": 580, "percent_of_heat": 1.8}, {"branch": 2, "at": "q = (0, 0, 1/3)", "equivalent_wavevectors": 2, "frequency_cm-1": 32, "speed_km_per_s": 7.2, "lifetime_ps": 580, "percent_of_heat": 1.8}, {"branch": 1, "at": "q = (1/11, 1/11, 1/3)", "equivalent_wavevectors": 12, "frequency_cm-1": 145, "speed_km_per_s": 6.5, "lifetime_ps": 53, "percent_of_heat": 1.6}, {"branch": 3, "at": "q = (0, 0, 1/3)", "equivalent_wavevectors": 2, "frequency_cm-1": 59, "speed_km_per_s": 13, "lifetime_ps": 140, "percent_of_heat": 1.4}], "heat_capacity_weighted_anharmonic_linewidth_percent_of_frequency": 0.37, "cubic_forces_at_classical_thermal_displacements_percent_of_harmonic": 14, "four_phonon_percent_of_heat_carrying_phonons_scattering": 3, "tunnelling_percent_of_conductivity": 2}, "ground_state": {"method": "r²SCAN", "program": "our DFT code", "energy_above_hull_meV_per_atom": 0, "magnetic_order": "none"}, "notes_on_the_results": {"notes": ["The conductivity would be 4% higher without four-phonon scattering, and 4% lower in the relaxation-time approximation.", "Our own correction for the longest sound waves, which phono3py's mesh samples poorly, gives 7% of the conductivity.", "Tunnelling isn't calculated again for the mean values without four-phonon scattering, with one isotope of each element and in grains, but is held at 2.4 W/(m K).", "By the fitted force constants, the lowest optical mode at Γ is 94 cm⁻¹, moving the atoms mostly perpendicular to c, with 71% of its kinetic energy on Si (14% on Si5 and 14% on Si4) and 29% on C; and the lowest mode of the waves that double the cell, at A, is 48 cm⁻¹, moving the atoms mostly perpendicular to c, with 70% of its kinetic energy on Si (14% on Si7 and 13% on Si10) and 30% on C.", "A separate calculation of its harmonic spectrum, by frozen waves, found no imaginary mode at its own wavevectors.", "The remaining notes are on the crystal's structure and ground state.", "Another structure of this formula is level with the crystal within the error of its estimate. The estimate rests on a stored DFT result in VASP's r²SCAN, shifted by a fit to the scale of our DFT code's r²SCAN. Only the shift depends on a structure that a learned potential relaxed."]}, "run_times": {"this_property": ["Drawing of randomly displaced supercells: 2 s on 4 vCPUs (AMD EPYC).", "Our DFT code, r²SCAN single point, 74 runs: from 6 s (60 atoms, 9 k-points) to 19 s (100 atoms, 15 k-points) on 16 vCPUs (AMD EPYC), summing to 14 min.", "Our DFT code, r²SCAN DFPT permittivity and Born charges with their ground state (20 atoms, 64 k-points, further k-points of its own for the field's response): 38 s on 16 vCPUs (AMD EPYC).", "phono3py and FourPhonon, phonon Boltzmann transport with three-phonon scattering and randomly sampled four-phonon processes, after a fit of force constants to given forces (20 atoms, 363 three-phonon q-points): 8.1 min on 16 vCPUs (AMD EPYC).", "Together these used 6.0 vCPU-hours."]}}